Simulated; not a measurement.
{"layers_of": "N(CH3)3", "formula": "C3H9N", "series": "Only the coverage changes.", "face": "W(110)", "about": "Part of a network of reactions for the thermal atomic layer deposition of W on itself. The slab was cut from the crystal at rev-vdW-DF2's lattice (a = 3.172 Å), and is 6.7 Å thick, with its lowest 50% of atoms held. In rev-vdW-DF2's tests of this slab with Cl, CO and an adatom, a finer k-mesh than the energies' moved an energy of adsorption by up to 0.04 eV (2.1%), a wider cell (where the site was the same) by 0.010 eV (0.5%), and more held layers by 0.02 eV (0.8%), where the percentages are of those energies' mean size.", "method": "Plane-wave PAW DFT in our DFT code. rev-vdW-DF2 made the structures and vibrations, from starts that learned potentials proposed, and r²SCAN+rVV10, optB88-vdW and RPBE are single points on those structures. optB88-vdW is close kin to rev-vdW-DF2, so their agreement shows little. RPBE has no dispersion, so it binds large fragments too weakly, to the slab and to each other. A star marks what is adsorbed. Energies are electronic, with no zero-point energy unless they say so. PET-MAD ran with D3 dispersion. The slab is W64, with its lowest 32 atoms held, in a cell of 1.14 nm² by 25 Å, with a dipole correction. Its k-mesh is 3×3 for structures and 3×3 for energies, which are extrapolated from a Gaussian smearing of 0.2 eV. Each energy had a search for lower electronic states. rev-vdW-DF2's also tested for a magnet, and the other methods have spin only where it found one. Each layer is the lowest that was found with every copy whole and touching the slab, and with no atom of the slab over about 1.8 Å from its site. It has to repeat with the cell, so an order that doesn't fit is missed. Copies may not come within bonding distance, of about 1.25 single bonds, except by metal, Si or B atoms, or as bare P. Nothing here tests a layer against breaking up, or against a compound of the film.", "known_errors": ["Against 9 binding energies of H, O and small molecules on Ru, Rh and Ir, derived from measurements, the mean absolute error was 0.33 eV (29% of the mean size) in rev-vdW-DF2, 0.49 (43%) in r²SCAN+rVV10, 0.33 (29%) in optB88-vdW and 0.29 (25%) in RPBE. In rev-vdW-DF2, all of them were too strong. RPBE's error is mostly that of NH₃ and two alkanes, which it binds too weakly or not at all. In rev-vdW-DF2, 7 differences between them of over 0.2 eV (0.61 on average) were 25% off, and 100% had the right sign. So rev-vdW-DF2 missed our pass mark (0.2 eV and 25%, with differences under 50% off and 85% right in sign). Trends between faces are barely tested. No measured case had a halogen, a precursor or a large ligand, or was on Mo or a compound.", "Against the 7 densest layers seen in vacuum on Ru and Rh, the mean absolute error was 0.10 of a layer (17% of the mean size) in rev-vdW-DF2, 0.14 (23%) in r²SCAN+rVV10, 0.10 (17%) in optB88-vdW and 0.08 (14%) in RPBE. Ours end where one more molecule binds by under 30 kT, partly at assumed temperatures, and Cl's and Br's were 56% and 31% too dense in rev-vdW-DF2, though slow sticking may limit the measured ones. Against 2 measured falls of binding with coverage on Ru, the mean absolute error was 0.18 eV (41% of the mean size) in rev-vdW-DF2, 0.15 (34%) in r²SCAN+rVV10, 0.18 (40%) in optB88-vdW and 0.07 (16%) in RPBE. So rev-vdW-DF2 met our pass mark (20% in the layers, and 0.2 eV and 50% in the falls). No measured case was of a large ligand, or on Mo or a compound.", "For 42 random fragments and faces, a search twice as long from another seed differed by 0.010 eV a copy on average over 216 counts (4% of their mean change with coverage), and 0.24 at worst, where no atom of the slab had moved by over 0.8 Å. Where one had, it was 0.037 eV a copy on average over 69 counts (11% of their mean change with coverage), and 0.23 at worst.", "In 54 random cases with no spin in the narrower cells, VASP's r²SCAN+rVV10 gave the changes in a copy's mean energy with coverage within 0.011 eV of this program's on average (2.4% of their mean size), and 0.05 eV at worst."], "search": "At each count the learned potential PET-MAD began 64 to 96 relaxations, of ordered and random arrangements and of changes to the lowest. Another learned potential also ranked the lowest, with short anneals. DFT relaxed up to 4 of each count, and a lower one may exist.", "reaction": "N(CH3)3(g) → N(CH3)3*", "how_to_read": "A further copy's energy is the mean for those added since the row before. Structures have z from the clean slab's highest atom, and leave out H. Distances between copies leave out H.", "clean_face_in_rev-vdW-DF2": {"sides_Å": [[10.99, 0.0], [-3.66, 10.36]], "repeats_of_its_smallest_cell": 16, "work_function_eV": 5.02, "highest_atoms_Å": "W 0.00 0.00 -2.17; W -0.92 2.59 -2.17; W -1.83 5.18 -2.17; W -2.75 7.77 -2.17; W 2.75 0.00 -2.17; W 1.83 2.59 -2.17; W 0.92 5.18 -2.17; W 0.00 7.77 -2.17; W 5.49 0.00 -2.17; W 4.58 2.59 -2.17; W 3.66 5.18 -2.17; W 2.75 7.77 -2.17; W 8.24 0.00 -2.17; W 7.32 2.59 -2.17; W 6.41 5.18 -2.17; W 5.49 7.77 -2.17; W 0.92 1.30 0.00; W 0.00 3.88 0.00; W -0.92 6.47 0.00; W -1.83 9.06 0.00; W 3.66 1.30 0.00; W 2.75 3.88 0.00; W 1.83 6.47 0.00; W 0.92 9.06 0.00; W 6.41 1.29 0.00; W 5.49 3.89 0.00; W 4.58 6.47 0.00; W 3.66 9.06 0.00; W 9.16 1.29 0.00; W 8.24 3.88 0.00; W 7.32 6.47 0.00; W 6.41 9.06 0.00"}, "layers": [{"copies": 1, "per_nm²": 0.9, "each_further_copy_eV": {"rev-vdW-DF2": -1.23, "r²SCAN+rVV10": -1.43, "optB88-vdW": -1.28, "RPBE": -0.17, "range": "1.26 eV, 123% of their mean size (0.20 eV without RPBE)", "signs": "agree"}, "in_rev-vdW-DF2": {"copies_by_their_bonds": {"N to 1 W": 1}, "bonds_to_the_slab_Å": {"N–W": "2.42"}, "mean_bader_charge_e": -0.01, "work_function_eV": 4.0, "largest_move_of_a_slab_atom_Å": 0.14, "structure_Å": "C 1.84 7.93 3.07; N 1.76 6.54 2.56; C 0.50 5.96 3.09; C 2.88 5.78 3.15"}}, {"copies": 2, "per_nm²": 1.8, "each_further_copy_eV": {"rev-vdW-DF2": -1.04, "r²SCAN+rVV10": -1.21, "optB88-vdW": -1.12, "RPBE": 0.02, "range": "1.23 eV, 145% of their mean size (0.17 eV without RPBE)", "signs": "too near zero to tell"}, "mean_of_all_copies_eV": {"rev-vdW-DF2": -1.14, "r²SCAN+rVV10": -1.32, "optB88-vdW": -1.2, "RPBE": -0.08}, "in_rev-vdW-DF2": {"copies_by_their_bonds": {"N to 1 W": 2}, "bonds_to_the_slab_Å": {"N–W": "2.45"}, "to_the_nearest_other_copy_Å": "4.10", "mean_bader_charge_e": -0.04, "work_function_eV": 3.34, "largest_move_of_a_slab_atom_Å": 0.15, "structure_Å": "C -0.44 7.74 3.17; N -0.97 6.48 2.60; C -2.35 6.30 3.11; C -0.15 5.37 3.15; C 6.84 2.59 3.16; N 6.36 1.30 2.60; C 4.99 1.08 3.11; C 7.23 0.23 3.15"}}, {"copies": 3, "per_nm²": 2.6, "each_further_copy_eV": {"rev-vdW-DF2": -0.64, "r²SCAN+rVV10": -0.77, "optB88-vdW": -0.74, "RPBE": 0.66, "range": "1.43 eV, 204% of their mean size (0.13 eV without RPBE)", "signs": "differ, but only by RPBE's"}, "mean_of_all_copies_eV": {"rev-vdW-DF2": -0.97, "r²SCAN+rVV10": -1.13, "optB88-vdW": -1.05, "RPBE": 0.17}, "in_rev-vdW-DF2": {"copies_by_their_bonds": {"N to 1 W": 3}, "bonds_to_the_slab_Å": {"N–W": "2.49 to 2.55"}, "to_the_nearest_other_copy_Å": "3.35 to 3.73", "mean_bader_charge_e": -0.07, "work_function_eV": 2.88, "largest_move_of_a_slab_atom_Å": 0.15, "structure_Å": "C 1.73 5.51 2.99; N 2.59 4.36 2.65; C 2.03 3.17 3.33; C 3.93 4.63 3.20; C 7.56 0.05 3.09; N 6.69 1.17 2.65; C 7.26 2.42 3.21; C 5.36 0.94 3.25; C -0.95 7.98 3.15; N -2.01 8.85 2.61; C -1.87 10.19 3.21; C -3.31 8.30 3.07"}}, {"copies": 4, "per_nm²": 3.5, "each_further_copy_eV": {"rev-vdW-DF2": -0.43, "r²SCAN+rVV10": -0.61, "optB88-vdW": -0.55, "RPBE": 1.21, "range": "1.82 eV, 260% of their mean size (0.18 eV without RPBE)", "signs": "differ, but only by RPBE's"}, "mean_of_all_copies_eV": {"rev-vdW-DF2": -0.84, "r²SCAN+rVV10": -1.0, "optB88-vdW": -0.92, "RPBE": 0.43}, "in_rev-vdW-DF2": {"copies_by_their_bonds": {"N to 1 W": 4}, "bonds_to_the_slab_Å": {"N–W": "2.54"}, "to_the_nearest_other_copy_Å": "3.13", "mean_bader_charge_e": -0.08, "work_function_eV": 2.62, "largest_move_of_a_slab_atom_Å": 0.13, "structure_Å": "C 5.92 2.37 3.26; N 6.56 1.18 2.67; C 5.91 -0.02 3.20; C 7.96 1.19 3.11; C -0.39 5.39 3.24; N -1.04 6.57 2.67; C -0.38 7.78 3.20; C -2.43 6.56 3.13; C 5.11 5.39 3.24; N 4.46 6.57 2.67; C 5.11 7.78 3.20; C 3.06 6.56 3.13; C 0.42 -0.03 3.20; N 1.07 1.18 2.67; C 2.47 1.19 3.11; C 0.43 2.36 3.26"}}], "denser_layers": "With 5 copies PET-MAD's relaxations left no such layer: a copy rose out of contact with the slab (27 starts); two copies came within bonding distance (5 starts). DFT didn't try that count. So the last row is where the search ended, and a real layer may saturate before or after it.", "whether_the_methods_agree_on_further_copies": {"margin_eV": 0.05, "on_each_member's_sign": {"agree": 1, "disagree": 2, "too_close_to_tell": 1}, "on_each_pair's_order": {"agree": 6, "disagree": 0}}, "run_times": ["a search for a fragment's layers with the learned potential PET-MAD (129 atoms): 1,125 s on 16 vCPUs (AMD EPYC).", "anneals by molecular dynamics, and relaxations with a learned potential, and not DFT, 4 runs (77 to 116 atoms): 82 to 143 s each on one shared H100.", "relaxations with a learned potential, and not DFT, 4 runs (77 to 116 atoms): 1 to 2 s each on one shared H100.", "rev-vdW-DF2 relaxation of a slab in our DFT code, 16 runs (64 to 116 atoms): 78 to 1,158 s each on 16 vCPUs (AMD EPYC, Intel Xeon).", "rev-vdW-DF2 single point on a slab in our DFT code, with a search for lower electronic states, 6 runs (64 to 116 atoms): 122 to 549 s each on 16 vCPUs (AMD EPYC, Intel Xeon).", "r²SCAN+rVV10 single point on a slab in our DFT code, with a search for lower electronic states, 5 runs (64 to 116 atoms): 151 to 490 s each on 16 vCPUs (AMD EPYC, Intel Xeon).", "optB88-vdW single point on a slab in our DFT code, with a search for lower electronic states, 5 runs (64 to 116 atoms): 45 to 178 s each on 16 vCPUs (AMD EPYC, Intel Xeon).", "RPBE single point on a slab in our DFT code, with a search for lower electronic states, 5 runs (64 to 116 atoms): 29 to 203 s each on 16 vCPUs (AMD EPYC, Intel Xeon)."]}